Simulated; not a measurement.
{"formula": "CuAuF6", "space_group": "R-3", "property": "effective masses", "method": {"name": "r²SCAN without spin–orbit coupling or phonons, as the bare bands' conductivity masses, averaged over each edge's carriers at 300 K", "program": "The DFT code and BoltzTraP2 26.3.1", "known_error": "We have no test on magnets, whose masses depend strongly on the functional."}, "notes": ["A carrier's mass is the harmonic mean over directions.", "The distance to the next band is the least at one k-point, among the states within 0.1 eV of the edge.", "A density-of-states mass is that of one band with both spins which would hold as many carriers.", "Spin–orbit coupling on its heavy atoms can change the masses markedly.", "The moments are held in their order, which a real crystal may have lost at 300 K. Another order, even of nearly the same energy, can halve or double a heavy mass.", "Coordinates of k are in the reciprocal axes of the conventional cell.", "The remaining notes are on the crystal's structure and ground state.", "r²SCAN can choose the wrong magnetic order, or give one to a crystal that really has none."], "caution": "Some of these results are doubtful; see the notes after them.", "values": {"electron_mass_mₑ": 1.1, "electron_masses_by_direction_mₑ": {"in the ab plane": 1.4, "along c": 0.88}, "electron_density_of_states_mass_mₑ": 3.7, "effective_density_of_conduction_states_at_300_K_per_cm3": 1.8e+20, "conduction_bottom_at": "near k = (0.36, −0.33, 0.79)", "distance_to_the_next_conduction_band_of_its_spin_eV": 0.57, "distance_to_the_conduction_bottom_of_the_other_spin_eV": 0.56, "hole_mass_mₑ": 0.6, "hole_masses_by_direction_mₑ": {"in the ab plane": 0.48, "along c": 1.1}, "hole_density_of_states_mass_mₑ": 1.7, "effective_density_of_valence_states_at_300_K_per_cm3": 5.7e+19, "valence_top_at": "zone-boundary point k = (0.5, 0, 0.5)", "distance_to_the_next_valence_band_of_its_spin_eV": 0.09, "distance_to_the_valence_top_of_the_other_spin_eV": 1.21}, "structure": {"cell": {"a": 5.113, "c": 13.816}, "sites": [["Cu", "3a", 0, 0, 0], ["Au", "3b", 0, 0, 0.5], ["F", "18f", 0.0136, 0.3806, 0.7467]], "relaxed_in": "r²SCAN", "starting_structure": "a calculated one from the Open Quantum Materials Database"}, "ground_state": {"method": "r²SCAN", "program": "dft", "energy_above_hull_meV_per_atom": 41, "magnetic_order": "ferrimagnetic"}, "notes_on_the_results": {"notes": ["The gap of these bands, 0.30 eV, is well under HSE06's, 1.26, but HSE06 can overstate the gaps of such compounds, so either may be the nearer.", "The real crystal may be a metal, without these band edges.", "The remaining notes are on the crystal's structure and ground state.", "Without a U, the gap in r²SCAN of a compound with moments on an open d shell can be several times too narrow."]}, "run_times": {"this_property": ["r²SCAN single point with band energies, 5 runs (8 atoms, 432 k-points, spin-polarised): from 8 s (bands at 90 k-points) to 18 s (bands at 320 k-points) on 16 vCPUs (AMD EPYC), summing to 67 s.", "r²SCAN single point with band energies (8 atoms, 432 k-points, bands at 1 k-point, spin-polarised): 16 s on 4 vCPUs (AMD EPYC).", "BoltzTraP2, band interpolation and Boltzmann transport (8 atoms, 4 bands, 611 irreducible k-points): 10 s on 4 vCPUs (AMD EPYC).", "Together these used 20 vCPU-minutes."]}}